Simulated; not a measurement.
{"formula": "Sc3FeB7", "space_group": "Cmcm", "property": "a calculation that gave no result", "of": {"calculation": "magnetocrystalline anisotropy", "settings": {"functional": "r2SCAN", "self-consistent": false}}, "method": {"name": "magnetocrystalline anisotropy, for the crystal as relaxed in r²SCAN", "program": "dft"}, "notes": ["The remaining notes are on the crystal's structure and ground state.", "r²SCAN puts the magnetic metals Cr, Fe and Co too low in energy beside many of their compounds, so one that has been made can seem unstable, most of all where that element is among its competing phases."], "caution": "The crystal's structure or ground state is in some doubt; see the notes after the results.", "structure": {"cell": {"a": 3.237, "b": 14.8, "c": 8.909}, "sites": [["Sc", "4c", 0, 0.2451, 0.25], ["Sc", "8f", 0, 0.1059, 0.5573], ["Fe", "4c", 0, 0.0513, 0.25], ["B", "4c", 0, 0.4488, 0.25], ["B", "8f", 0, 0.2721, 0.5331], ["B", "8f", 0, 0.3689, 0.652], ["B", "8f", 0, 0.4821, 0.5962]], "relaxed_in": "r²SCAN", "starting_structure": "a calculated one from the Alexandria database"}, "ground_state": {"method": "r²SCAN", "program": "dft", "energy_above_hull_meV_per_atom": 15, "magnetic_order": "ferromagnetic"}, "notes_on_the_results": {"notes": ["The anisotropy is not settled, since the spins' response to spin–orbit coupling could not be solved.", "The remaining notes are on the crystal's structure and ground state.", "DFT often gives a metal weak moments that the real one lacks, so this one's may not be real."]}, "run_times": {"this_calculation": ["r²SCAN single point with force-theorem magnetic anisotropy, stopped by an error (22 atoms, 270 k-points, spin-polarised): 81 s on 16 vCPUs (AMD EPYC)."]}}